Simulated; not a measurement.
{"formula": "CuRhF5", "space_group": "C2/c", "property": "magnetic ground state among collinear orders", "method": {"name": "r²SCAN+U+rVV10 (U = 3 eV on Cu)", "program": "dft", "known_error": "It can choose the wrong order, or give one to a crystal that really has none, and on three antiferromagnets of divalent Cu in our tests, r²SCAN with a U made the strongest coupling 1.3 to 1.9 times the measured one. Its competing phases and elements may have used any of our builds. Put on one zero, their energies agreed within 0.13 meV per atom in nine of ten, but about one magnetic run in fifty ended in another state."}, "notes": ["The moments are spins alone, and a site's is that within a sphere whose radius is about 0.4 of its atom's shortest bond.", "A label such as F2 counts that element's sites, in the structure's order.", "In our tests on five chlorides and bromides, the gap in r²SCAN with a U was up to 1.5 eV too narrow. We have tested no fluoride, whose gap may be several eV too narrow.", "Where Cu is beyond divalent, the gap and the moments can be false: r²SCAN with a U gave both to LaCuO₃, whose films are paramagnetic metals (Wang et al., arXiv:2504.07369, 2025)."], "caution": "Some of these results are doubtful; see the notes after them.", "structure": {"cell": {"a": 5.656, "b": 8.923, "c": 7.09, "beta": 105.01}, "sites": [["Cu", "4e", 0, 0.46, 0.25], ["Rh", "4a", 0, 0, 0], ["F", "4e", 0, 0.097, 0.25], ["F", "8f", 0.1712, 0.4051, 0.953], ["F", "8f", 0.2161, 0.1597, 0.6439]], "relaxed_in": "r²SCAN+U+rVV10 (U = 3 eV on Cu)", "starting_structure": "a calculated one from the Alexandria database"}, "values": {"magnetic_order": "ferromagnetic", "kind_of_order_is_decided_in_this_method": false, "net_moment_μB_per_formula_unit": 1.0, "magnetisation_T": 0.13, "site_moments_μB": {"Cu": 0.79, "F2": 0.05, "F3": 0.05}, "list_of_orders": [{"order": "spins opposed in none of the Cu–Cu pairs at 3.62 Å, half at 5.28 Å and half at 5.42 Å", "energy_meV_per_magnetic_atom": -0.2}, {"order": "spins opposed in half of the Cu–Cu pairs at 3.62 Å, half at 5.28 Å and none at 5.42 Å", "energy_meV_per_magnetic_atom": 0.0}, {"order": "parallel spins", "energy_meV_per_magnetic_atom": 0}, {"order": "spins opposed in half of the Cu–Cu pairs at 3.62 Å, half at 5.28 Å and all at 5.42 Å", "energy_meV_per_magnetic_atom": 0.0}, {"order": "spins opposed in all of the Cu–Cu pairs at 3.62 Å, none at 5.28 Å and all at 5.42 Å", "energy_meV_per_magnetic_atom": 0.0}]}, "ground_state": {"method": "r²SCAN+U+rVV10", "program": "dft", "energy_above_hull_meV_per_atom": 134}, "notes_on_the_results": {"notes": ["By their coarse meshes of k-points, the list's energies can be several meV off.", "The lowest orders that were compared lie within 1 meV per magnetic atom of each other, so in this method the crystal would order only below about 10 K, if at all, unless other pairs of spins couple more strongly.", "The magnetic order is undecided, since the lowest states are too close to rank with confidence. One of them has opposed spins and no net moment, and the values are for another.", "No state is clearly lower than this one, of those found from 16 collinear starts. The list's distances and energies, per Cu, are from rougher runs with fewer k-points, on the structure relaxed from parallel spins. With the full k-points, and relaxed only where that promised a gain, the best other state lies 0.2 meV per Cu lower. That is so slight that parallel spins are shown by convention. In the rougher runs, an opposed order at 0.0 meV per Cu has a gap in r²SCAN+U+rVV10 that is 0.08 eV wider than parallel spins'. The list leaves out further states, from 0.0 up.", "The electrons with a U may settle in several states, and this is the lowest that a search found in this cell."]}}